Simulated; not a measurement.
{"formula": "Rb2Ce2US6", "space_group": "C2/m", "property": "altermagnetism and spin splitting", "method": {"name": "r²SCAN+rVV10", "program": "dft", "known_error": "Its classing of a given order agreed with a second analysis for all 137 antiferromagnets in our tests, so it is as sure as the calculated order and structure."}, "notes": ["These values belong to the calculated collinear order, which may well not be the real one, and another order would have others.", "The values leave out spin–orbit coupling.", "The remaining notes are on the crystal's structure and ground state.", "r²SCAN leaves the 4f electron of trivalent Ce at the Fermi level, which can make an insulator a metal. A partly filled 4f shell has several states in r²SCAN, and a calculation can end in one that is up to 0.1 eV per atom above the lowest.", "A partly filled 5f shell has several states in r²SCAN, and a calculation can end in one that is up to 0.1 eV per atom above the lowest, with another gap and another ranking of the magnetic orders.", "The moments on uranium are the spins alone, without the orbital moment, which opposes the spin and is usually as large or larger. The real moments on uranium, and their order, may be quite different, or they may vanish.", "r²SCAN puts the filled 5f levels of uranium too high and the empty ones too low, so the real gap may be much wider than r²SCAN's.", "r²SCAN+rVV10 can choose the wrong magnetic order, or give one to a crystal that really has none."], "caution": "The crystal's structure or ground state is in some doubt; see the notes after the results.", "values": {"is_altermagnet": false, "largest_spin_moment_within_a_sphere_μB": 1.91}, "structure": {"cell": {"a": 7.237, "b": 12.479, "c": 8.059, "beta": 107.66}, "sites": [["Rb", "4g", 0, 0.1701, 0], ["Ce", "4h", 0, 0.3341, 0.5], ["U", "2c", 0, 0, 0.5], ["S", "4i", 0.2511, 0, 0.3091], ["S", "8j", 0.2231, 0.1615, 0.6907]], "relaxed_in": "r²SCAN+rVV10", "starting_structure": "a calculated one from the Alexandria database"}, "ground_state": {"method": "r²SCAN+rVV10", "program": "dft", "energy_above_hull_meV_per_atom": 34, "magnetic_order": "antiferromagnetic"}, "notes_on_the_results": {"notes": ["In the calculated order, U spins are opposed in half of the U–U pairs at 7.21 Å and in all at 7.24 Å. In the calculated order, Ce spins are opposed in all of the Ce–Ce pairs at 4.14 Å and in half at 4.18 Å. The real crystal's pattern can be another.", "It isn't an altermagnet, since a translation takes one spin's atoms to the other's, which makes the two spins' bands the same at every k-point. None of the orders that were searched is one.", "The remaining notes are on the crystal's structure and ground state.", "In its magnetic order, a distortion strains the crystal by up to 0.3%, which is averaged out in the structure that is given."]}}